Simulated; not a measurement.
{"formula": "La3AlO6", "space_group": "Cmc2_1", "property": "orbital make-up of the electronic states", "method": {"name": "r²SCAN, with Löwdin's projections of the states", "program": "our DFT code", "known_error": "In our tests on 61 crystals, our DFT code and VASP agreed within 0.05 eV on a centre and 1 point on a share nine times in ten, but another choice of orbitals often changes a share by 10 to 60% of itself, and typically moves a centre by 0.1 eV, or by 0.3 for an early metal's d and 0.7 for a metal's p."}, "notes": ["Our DFT code projects the states on free atoms' orbitals, made orthogonal by Löwdin's method, and our own script averages over energy, so counts and shares are approximate.", "A shell's centre is the mean energy of the middle 80% of its filled states, over all its element's atoms, and its marks are the means around their 10% and 90% points. Its count includes its share of the bonds, so a formally empty shell has one too.", "What a shell has below the lowest energy that is counted, as in the 2s bands of N, O and F, is left out, so its count can be short.", "Energies are from the valence-band top, and states are counted down to −12 eV. A shell may have gaps between its marks, so its centre is a mean and needn't be a level. Weight in a distant band can pull a mark far out, and the centre too.", "The shares of the highest filled and the lowest empty state are means over any states that are degenerate with them. Those within 0.3 eV can differ, since a flatter band nearby can outweigh that state.", "The rest of the states lies in shells that aren't named, such as most elements' outer s, or in no orbital, as between the atoms. Most metals' empty p shells aren't projected on, so their neighbours' counts and shares take in part of that weight.", "The d shell of La is wide enough to take in part of the neighbours' states, so its weight in the filled states can be too high.", "The f shell of La is empty in the free atom, so its count is mixed in from other states, and its weight in the filled states depends much on the projection.", "r²SCAN puts the empty f levels of La too low, so their share of the lowest empty states can be too high.", "The remaining notes are on the crystal's structure and ground state.", "The gap in r²SCAN is typically 20 to 30% too narrow, by our tests."], "structure": {"cell": {"a": 9.367, "b": 11.782, "c": 5.637}, "sites": [["La", "4a", 0, 0.1062, 0], ["La", "8b", 0.1929, 0.3924, 0.0357], ["Al", "4a", 0, 0.307, 0.5763], ["O", "4a", 0, 0.2875, 0.2642], ["O", "4a", 0, 0.4487, 0.6876], ["O", "8b", 0.147, 0.2418, 0.726], ["O", "8b", 0.159, 0.0107, 0.2715]], "relaxed_in": "r²SCAN", "starting_structure": "a calculated one from the Materials Project"}, "values": {"filled_shells": {"La 5d": {"electrons_per_atom": 1.1, "centre_eV": -1.84, "lower_mark_eV": -3.0, "upper_mark_eV": -0.8}, "La 4f": {"electrons_per_atom": 0.2, "centre_eV": -0.95, "lower_mark_eV": -2.3, "upper_mark_eV": -0.2}, "Al 3p": {"electrons_per_atom": 0.7, "centre_eV": -2.44, "lower_mark_eV": -2.9, "upper_mark_eV": -1.2}, "O 2p": {"electrons_per_atom": 4.9, "centre_eV": -1.36, "lower_mark_eV": -2.9, "upper_mark_eV": -0.3}}, "shares_within_0.3_eV_of_the_valence_band_top_percent": {"O 2p": 90, "La 4f": 3, "La 5d": 2, "the rest": 4}, "shares_within_0.3_eV_of_the_conduction_band_bottom_percent": {"La 5d": 54, "La 4f": 30, "O 2p": 7, "Al 3p": 2, "the rest": 7}, "shares_of_the_highest_filled_state_percent": {"O 2p": 91, "La 4f": 5, "La 5d": 1, "the rest": 3}, "shares_of_the_lowest_empty_state_percent": {"La 5d": 33, "La 4f": 25, "O 2p": 8, "Al 3p": 1, "the rest": 33}}, "ground_state": {"method": "r²SCAN", "program": "our DFT code", "energy_above_hull_meV_per_atom": 23, "magnetic_order": "none"}, "run_times": {"this_property": ["Our DFT code, r²SCAN single point with density of states (20 atoms, 80 k-points, 640-point k-mesh for the density of states): 55 s on 16 vCPUs (AMD EPYC)."]}}